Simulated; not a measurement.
{"formula": "C16H22N10O10", "space_group": "P-1", "property": "orbital make-up of the electronic states", "method": {"name": "r²SCAN+rVV10, with Löwdin's projections of the states", "program": "our DFT code", "known_error": "In our tests on 61 crystals, our DFT code and VASP agreed within 0.05 eV on a centre and 1 point on a share nine times in ten, but another choice of orbitals often changes a share by 10 to 60% of itself, and typically moves a centre by 0.1 eV, or by 0.3 for an early metal's d and 0.7 for a metal's p."}, "notes": ["Our DFT code projects the states on free atoms' orbitals, made orthogonal by Löwdin's method, and our own script averages over energy, so counts and shares are approximate.", "A shell's centre is the mean energy of the middle 80% of its filled states, over all its element's atoms, and its marks are the means around their 10% and 90% points. Its count includes its share of the bonds, so a formally empty shell has one too.", "Energies are from the valence-band top, and states are counted down to −12 eV. A shell may have gaps between its marks, so its centre is a mean and needn't be a level. Weight in a distant band can pull a mark far out, and the centre too.", "The shares of the highest filled and the lowest empty state are means over any states that are degenerate with them. Those within 0.3 eV can differ, since a flatter band nearby can outweigh that state.", "The rest of the states lies in shells that aren't named, such as most elements' outer s, or in no orbital, as between the atoms.", "The remaining notes are on the crystal's structure and ground state.", "In a crystal of molecules, the gap in r²SCAN+rVV10 was typically 35 to 45% narrower than by G₀W₀ in our tests."], "caution": "Some of these results are doubtful; see the notes after them.", "structure": {"cell": {"a": 5.888, "b": 7.645, "c": 12.126, "alpha": 71.83, "beta": 81.51, "gamma": 86.11}, "sites": [["C", "2i", 0.1871, 0.3401, 0.4645], ["C", "2i", 0.2351, 0.2558, 0.0529], ["C", "2i", 0.2478, 0.6615, 0.4709], ["C", "2i", 0.2455, 0.1166, 0.0014], ["C", "2i", 0.2572, 0.4365, 0.9803], ["C", "2i", 0.2767, 0.1544, 0.8806], ["C", "2i", 0.2865, 0.4726, 0.8608], ["C", "2i", 0.2929, 0.0129, 0.8196], ["H", "2i", 0.1594, 0.0344, 0.7628], ["H", "2i", 0.2095, 0.2245, 0.1473], ["H", "2i", 0.2301, -0.026, 0.0548], ["H", "2i", 0.2312, 0.313, 0.5528], ["H", "2i", 0.2501, 0.5497, 0.0166], ["H", "2i", 0.2761, 0.8769, 0.8841], ["H", "2i", 0.3085, 0.2699, 0.4148], ["H", "2i", 0.3044, 0.6083, 0.7976], ["H", "2i", 0.3412, 0.7772, 0.4087], ["H", "2i", 0.3504, 0.5856, 0.5392], ["H", "2i", 0.4576, 0.0192, 0.7637], ["O", "2i", 0.0924, 0.1019, 0.3542], ["O", "2i", 0.1821, 0.4923, 0.241], ["O", "2i", 0.1941, 0.7733, 0.2469], ["O", "2i", 0.2765, 0.8662, 0.5965], ["O", "2i", 0.3218, 0.3739, 0.6986], ["N", "2i", 0.0379, 0.7304, 0.5282], ["N", "2i", 0.074, 0.8354, 0.5952], ["N", "2i", 0.1907, 0.5391, 0.4112], ["N", "2i", 0.1902, 0.6065, 0.2919], ["N", "2i", 0.295, 0.3341, 0.8121]], "relaxed_in": "r²SCAN+rVV10", "starting_structure": "a measured one from the Crystallography Open Database"}, "values": {"filled_shells": {"C 2p": {"electrons_per_atom": 2.9, "centre_eV": -5.4, "lower_mark_eV": -9.7, "upper_mark_eV": -1.6}, "H 1s": {"electrons_per_atom": 0.7, "centre_eV": -5.76, "lower_mark_eV": -9.6, "upper_mark_eV": -3.0}, "O 2p": {"electrons_per_atom": 4.5, "centre_eV": -3.62, "lower_mark_eV": -8.8, "upper_mark_eV": -0.8}, "N 2p": {"electrons_per_atom": 2.5, "centre_eV": -6.75, "lower_mark_eV": -10.6, "upper_mark_eV": -1.7}}, "shares_within_0.3_eV_of_the_valence_band_top_percent": {"O 2p": 53, "C 2p": 37, "N 2p": 7, "H 1s": 2, "the rest": 1}, "shares_within_0.3_eV_of_the_conduction_band_bottom_percent": {"N 2p": 47, "O 2p": 45, "C 2p": 3, "H 1s": 1, "the rest": 5}, "shares_of_the_highest_filled_state_percent": {"O 2p": 47, "C 2p": 41, "N 2p": 7, "H 1s": 3, "the rest": 1}, "shares_of_the_lowest_empty_state_percent": {"O 2p": 47, "N 2p": 44, "C 2p": 3, "H 1s": 1, "the rest": 5}}, "ground_state": {"method": "r²SCAN+rVV10", "program": "our DFT code", "energy_above_hull_meV_per_atom": 510, "magnetic_order": "none"}, "notes_on_the_results": {"notes": ["What a shell has below the lowest energy that is counted, as in the 2s bands of N, O and F, is left out, so its count can be short. That limit may run through a band here, so the marks and centres of N 2p may depend on it."]}, "run_times": {"this_property": ["Our DFT code, r²SCAN+rVV10 single point with density of states (58 atoms, 60 k-points, 400-point k-mesh for the density of states): 4.7 min on 16 vCPUs (Intel Xeon)."]}}